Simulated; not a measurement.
{"formula": "C16H12BClN2", "space_group": "P2_1", "property": "effective masses", "method": {"name": "r²SCAN+rVV10 without spin–orbit coupling or phonons, as the bare bands' conductivity masses, averaged over each edge's carriers at 300 K", "program": "The DFT code and BoltzTraP2 26.3.1"}, "notes": ["A carrier's mass is the harmonic mean over directions.", "The distance to the next band is the least at one k-point, among the states within 0.1 eV of the edge.", "Values are capped at 50 mₑ. A heavier mass is only rough, and the interpolation's noise can make it far too light.", "Coordinates of k are in the reciprocal axes of the conventional cell.", "The remaining notes are on the crystal's structure and ground state.", "In a crystal of molecules, the gap in r²SCAN+rVV10 was typically 35 to 45% narrower than by G₀W₀ in our tests."], "structure": {"cell": {"a": 4.574, "b": 10.213, "c": 13.319, "beta": 97.28}, "sites": [["C", "2a", 0.0092, 0, 0.1072], ["C", "2a", 0.0697, 0.1189, 0.2702], ["C", "2a", 0.0838, 0.9846, 0.0099], ["C", "2a", 0.1387, 0.103, 0.1698], ["C", "2a", 0.1655, 0.6502, 0.3755], ["C", "2a", 0.1992, 0.2192, 0.3304], ["C", "2a", 0.1983, 0.6405, 0.2737], ["C", "2a", 0.287, 0.0702, 0.9742], ["C", "2a", 0.3034, 0.7482, 0.4362], ["C", "2a", 0.3426, 0.1903, 0.1321], ["C", "2a", 0.3955, 0.3054, 0.292], ["C", "2a", 0.3757, 0.7315, 0.2329], ["C", "2a", 0.4144, 0.1709, 0.033], ["C", "2a", 0.4681, 0.292, 0.1955], ["C", "2a", 0.4758, 0.3309, 0.7088], ["C", "2a", 0.4815, 0.837, 0.3935], ["H", "2a", 0.018, 0.4067, 0.0379], ["H", "2a", 0.0886, 0.5634, 0.2276], ["H", "2a", 0.1663, 0.5485, 0.6234], ["H", "2a", 0.146, 0.2307, 0.4069], ["H", "2a", 0.2669, 0.3448, 0.9014], ["H", "2a", 0.2761, 0.7539, 0.5157], ["H", "2a", 0.3481, 0.055, 0.899], ["H", "2a", 0.3726, 0.8567, 0.8324], ["H", "2a", 0.394, 0.7244, 0.1527], ["H", "2a", 0.4093, 0.4117, 0.5572], ["H", "2a", 0.418, 0.7333, 0.993], ["H", "2a", 0.4925, 0.3842, 0.3396], ["B", "2a", 0.2647, 0.4285, 0.754], ["N", "2a", 0.1273, 0.5328, 0.6953], ["N", "2a", 0.1878, 0.4174, 0.8541], ["Cl", "2a", 0.0516, 0.0361, 0.5709]], "relaxed_in": "r²SCAN+rVV10", "starting_structure": "a measured one from the Crystallography Open Database"}, "values": {"electron_mass_mₑ": 4.1, "electron_masses_by_direction_mₑ": {"along a": 1.9, "along b": 7.0, "normal to the ab plane": 19}, "electron_density_of_states_mass_mₑ": 3.8, "effective_density_of_conduction_states_at_300_K_per_cm3": 1.9e+20, "conduction_bottom_at": "zone-boundary point k = (0.5, 0, −0.5)", "distance_to_the_next_conduction_band_eV": 0.0, "hole_mass_mₑ": 3.5, "hole_masses_by_direction_mₑ": {"along a": 1.2, "along b": "over 50", "normal to the ab plane": "over 50"}, "hole_density_of_states_mass_mₑ": 6.4, "effective_density_of_valence_states_at_300_K_per_cm3": 4e+20, "valence_top_at": "zone-boundary point k = (0.5, 0, 0)", "distance_to_the_next_valence_band_eV": 0.0}, "ground_state": {"method": "r²SCAN+rVV10", "program": "dft", "energy_above_hull_meV_per_atom": 208, "magnetic_order": "none"}, "notes_on_the_results": {"notes": ["The valence band comes within 0.02 eV of its top at the zone-boundary point k = (0.5, 0, −0.5) too.", "Holes, whose edge lies at the zone-boundary point k = (0.5, 0, 0): 1.20 mₑ along a, 51 along b and 330 normal to the ab plane, with a harmonic mean of 3.50. Their band comes within 0.02 eV of that edge at the zone-boundary point k = (0.5, 0, −0.5), where the gap counts as direct. Their density-of-states mass, with all bands and valleys, is 6.38 mₑ. At the edge's own wavevector, the next band lies 0.04 eV lower. Among the states within 0.1 eV of the edge, that vertical distance falls to zero.", "The remaining notes are on the crystal's structure and ground state.", "Its volume ends 6% smaller than in the measured structure from which it began. The calculation leaves out thermal and zero-point expansion."], "on_the_method": {"known_error": "We have no test on crystals of molecules or on bands as narrow as its electrons' and holes', whose masses depend strongly on the functional, and whose real carriers often hop as small polarons."}}, "run_times": {"this_property": ["r²SCAN+rVV10 single point with band energies, 5 runs (64 atoms, 20 k-points): from 21 s (bands at 30 k-points) to 2.1 min (bands at 320 k-points) on 16 vCPUs (Intel Xeon), summing to 6.7 min.", "BoltzTraP2, band interpolation and Boltzmann transport (64 atoms, 6 bands, 454 irreducible k-points): 3 s on 4 vCPUs (AMD EPYC).", "Together these used 1.8 vCPU-hours."]}}